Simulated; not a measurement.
{"material": "amorphous Al₉₁Si₉ oxide", "family": "amorphous high-κ oxides", "design": {"base": "Al", "second": "Si", "second_percent": 9, "third": null, "third_percent": 0, "fourth": null, "fourth_percent": 0, "nitrogen": 0}, "nominal_atomic_percent": {"Al": 35.76, "O": 60.71, "Si": 3.54}, "method": "The learned potential PET-MAD-S 1.6 cooled 6 melts of about 100 atoms (starting temperature 3100 to 3400 K) at 69 to 75 K/ps, with its pressure corrected to DFT's, to 45% of their starting temperature, and then to 300 K in a few ps. r²SCAN+rVV10 then relaxed each glass's atoms and volume at 0 K. Springs kept the hot anions from pairing. So fast a quench leaves more disorder than a real glass has, and the composition may really crystallise or unmix. VASP then calculated the cells in r²SCAN+rVV10 at one k-point, without spin. A cell counts as relaxed if no force is over 0.15 eV/Å. A learned potential proposes how the ions follow a strain or a field, and directions in which it slides are pinned. That can leave one cell's modulus a fifth too high. The moduli are Voigt's averages, an upper bound. Neighbours are counted within 1.32 times the cation's usual distance to its three nearest anions, and their means are over the cations. The mean bond length averages each kind of bond's median. The formation energy is from the elements' crystals and molecules, whose runs had their own cutoff and k-meshes, with no correction. The electrons' responses are plain r²SCAN's. The spectrum is of independent electrons on a finer mesh, with the empty bands raised by HSE06's shift. Tauc's line is fitted where α is 30,000 to 200,000 per cm, and no gap is given where it ends well below the cells' lowest transitions. The index is at 633 nm, from ε∞ in a finite field, with that spectrum's dispersion.", "check_against_measurements": {"summary": "Against measurements on dense films and bulk glasses of oxides and oxynitrides, this method's mean error, and its root-mean-square error in a change, were: density 1% low and 5% (45 cases); Young's modulus 18% low and 21% (29 cases); index 1% high and 3% (34 cases); dielectric constant κ 3% low and 37% (76 cases); Tauc gap 13% low and 23% (31 cases, and 1 with no value). Over amorphous materials of all sorts, they were 1% high and 2% for 50 bond lengths, and 1% high and 13% for 53 coordination numbers. No formation energy or thermal conductivity was compared.", "properties": {"density": {"bar": "met", "least_change_taken_as_resolved": "12%"}, "Young's modulus": {"bar": "missed, with an error in a change of 21% (23% among films), against a bar of 11% and 64% for predicting no change", "least_change_taken_as_resolved": "26%"}, "refractive index": {"bar": "missed, with an error in a change of 4.1% among films, against a bar of 3.5% and 19% for predicting no change", "least_change_taken_as_resolved": "7%"}, "dielectric constant κ": {"bar": "missed, with an error in a change of 37% (45% among films), against a bar of 15% and 90% for predicting no change", "least_change_taken_as_resolved": "57%"}, "Tauc gap": {"bar": "missed, with an error in a change of 23%, against a bar of 9% and 39% for predicting no change", "least_change_taken_as_resolved": "26%"}, "mean bond length": {"bar": "missed, with an error in a change of 2.7% among films, against a bar of 2% and 22% for predicting no change", "least_change_taken_as_resolved": "4%"}, "mean coordination number": {"bar": "missed, with an error in a change of 13% (15% among films), against a bar of 10% and 69% for predicting no change", "least_change_taken_as_resolved": "17%"}}}, "density_g_per_cm3": {"mean": 3.168, "standard_error": 0.032, "cells": 6}, "youngs_modulus_gpa": {"mean": 160.345, "standard_error": 6.251, "cells": 6}, "refractive_index": {"mean": 1.679, "standard_error": 0.005, "cells": 4}, "static_dielectric_constant": {"mean": 9.14, "standard_error": 0.526, "cells": 4}, "tauc_gap_ev": {"mean": 5.64, "standard_error": 0.074, "cells": 4}, "mean_coordination": {"mean": 4.553, "standard_error": 0.032, "cells": 6}, "mean_bond_length_angstrom": {"mean": 1.798, "standard_error": 0.003, "cells": 6}, "formation_energy_ev_per_atom": {"mean": -3.2, "standard_error": 0.005, "cells": 6}, "reuss_lower_bound_on_youngs_modulus_gpa": 148.652, "neighbours": {"Al": {"O": {"number": 4.606, "median_distance_angstrom": 1.812}}, "O": {"Al": {"number": 2.719, "median_distance_angstrom": 1.812}, "Si": {"number": 0.23, "median_distance_angstrom": 1.632}}, "Si": {"O": {"number": 4.0, "median_distance_angstrom": 1.632}}}, "spectrum": {"note": "Near and below the gap it includes the defect states that so fast a quench leaves.", "photon_energy_ev": [4.6, 5.1, 5.6, 6.1, 6.6, 7.1, 7.6, 8.1, 8.6], "epsilon_2": [0.0, 0.002, 0.008, 0.049, 0.135, 0.313, 0.485, 0.704, 0.847]}, "notes_on_the_results": {"remarks": ["HSE06's highest filled and lowest empty levels at Γ, which may be a defect's, lie 5.42, 5.64, 5.11, 5.36 eV apart in the cells. It puts the six levels on each side of the gap 1.13 eV further apart, on average, than r²SCAN does.", "Tauc's line is fitted to the cells' mean r²SCAN spectrum of independent electrons, raised by that much, where α is 30,000 to 200,000 cm⁻¹. α first reaches 10,000 cm⁻¹ at 6.20 eV and 100,000 cm⁻¹ at 7.65 eV.", "The cells' own indices are 1.666, 1.689, 1.675, 1.684, and those cells' mean density is 3.208 g/cm³."]}, "run_times": ["melt and quench on the learned potential PET-MAD-S 1.6 (with VASP's single points, to correct its pressure), 6 runs (99 to 102 atoms): 5,283 to 7,179 s each on 4 vCPUs (AMD EPYC).", "r²SCAN+rVV10 relaxation in VASP, 6 runs (99 to 102 atoms): 193 to 382 s each on 16 vCPUs (AMD EPYC, Intel Xeon).", "r²SCAN response to a field in VASP, 4 runs (99 to 102 atoms): 445 to 896 s each on 16 vCPUs (AMD EPYC).", "r²SCAN+rVV10 force constants in VASP, 4 runs (99 to 102 atoms): 248 to 572 s each on 16 vCPUs (AMD EPYC).", "r²SCAN+rVV10 elastic constants in VASP, 6 runs (99 to 102 atoms): 466 to 923 s each on 16 vCPUs (AMD EPYC, Intel Xeon).", "HSE06 levels in VASP, 4 runs (99 to 102 atoms): 70 to 307 s each on 16 vCPUs (AMD EPYC, Intel Xeon).", "r²SCAN optical spectrum in VASP, 4 runs (99 to 102 atoms): 223 to 853 s each on 16 vCPUs (AMD EPYC, Intel Xeon)."]}